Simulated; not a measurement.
{"material": "amorphous La₀.₇Zr₀.₃O₁.₆₅ on 4H-SiC", "family": "amorphous insulators on GaN and silicon carbide", "design": {"channel": "4H-SiC", "host": "La", "guest": "Zr", "share": 0.3, "nitrogen": 0}, "what": "one cell of amorphous La₀.₇Zr₀.₃O₁.₆₅", "formula": "La26Zr11O61", "method": "Quenched from the melt with the learned potential PET-MAD, which also gave the vibrations, and relaxed with its cell in r²SCAN (our DFT code). The gap with vibrations is from one snapshot, so its difference from the gap at rest is noisy. A gap is at Γ. It passes over one filled level for every 20 anions, and up to as many empty ones that are spread over fewer than ten atoms. The optical permittivity is from r²SCAN in VASP.", "check_against_measurements": {"summary": "Barriers for holes were compared with 18 photoemission values from three groups, mostly of simple oxides on GaN. A change of insulator within one group's values was 0.63 eV off, against 1.03 eV for predicting no change, but among the metal oxides alone it was hardly better than predicting no change. Barriers for electrons failed the same check (1.6 eV off, no better than no change), and oxynitrides, the interface's own dipole and the other properties are unchecked.", "properties": {"barrier for holes": {"bar": "missed, with an error in a change of 0.63 eV, where 0.5 was allowed and predicting no change gives 1.03", "least_change_taken_as_resolved": "0.65 eV"}}, "failed": {"barrier for electrons": "an error in a change of 1.63 eV, against a bar of 0.50 and 1.60 for predicting no change"}}, "known_limit": "Against 12 measured cases on GaN and SiC, ten of this method's conduction edges were within about 0.8 eV, as often high as low. MgO's was about 3 eV too low, and that of an oxide of Al and Ti 1.5 eV too high. So a change in the barrier for electrons between insulators was no better than predicting none.", "caveats": ["By our own rule, a cell is partly crystallised if its cations' strongest Bragg peak is over half a perfect crystal's. Glassy ones have 0.15 to 0.4 of it, and some lie between.", "The hybrid's gaps of these glasses can miss those of real films by about 2 eV either way. Silica's is 9.9 eV against a measured 8.9 (Afanas'ev and Stesmans, 2000), and MgO's barriers on GaN are 2.3 eV for holes and 0.1 for electrons, against a measured 1.2 and 2.8 (Supardan and colleagues, 2019)."], "quench_ps": 13.8, "partly_crystallised": false, "density_g_cm3": 5.747, "optical_permittivity_zz": 4.124, "gap_ev": {"r2scan": 4.222, "hse06": 5.242, "dielectric_dependent_pbe0": 5.917, "dielectric_dependent_pbe0_with_vibrations": 5.656}, "cations": {"La": {"anions_around": 6.5, "median_bond_angstrom": 2.457}, "Zr": {"anions_around": 5.545, "median_bond_angstrom": 2.094}}, "largest_force_left_ev_angstrom": 0.036, "structure_from_learned_potential": {"lattice_angstrom": [[11.72, 0.0, 0.0], [0.0, 11.72, 0.0], [0.0, 0.0, 11.72]], "sites_fractional": [["La", 0.885, 0.2536, 0.019], ["O", 0.2718, 0.4279, 0.546], ["O", 0.5285, 0.3008, 0.319], ["Zr", 0.803, 0.6385, 0.2286], ["La", 0.4671, 0.1771, 0.4618], ["La", 0.9633, 0.6036, 0.9723], ["Zr", 0.4382, 0.1609, 0.9349], ["La", 0.6831, 0.4126, 0.4], ["O", 0.0467, 0.4207, 0.5015], ["O", 0.9164, 0.9698, 0.5831], ["O", 0.7231, 0.3289, 0.0951], ["La", 0.9496, 0.8104, 0.4535], ["O", 0.3724, 0.9123, 0.7255], ["O", 0.8371, 0.2501, 0.8353], ["O", 0.776, 0.0775, 0.0491], ["Zr", 0.1636, 0.1243, 0.0294], ["La", 0.2175, 0.8612, 0.9026], ["O", 0.5575, 0.3306, 0.5696], ["La", 0.4131, 0.4117, 0.6855], ["Zr", 0.1822, 0.2827, 0.5305], ["O", 0.7472, 0.0228, 0.2863], ["O", 0.0187, 0.4093, 0.9864], ["O", 0.2997, 0.1085, 0.1435], ["O", 0.6628, 0.446, 0.8086], ["Zr", 0.4064, 0.7378, 0.6802], ["La", 0.3252, 0.8263, 0.426], ["O", 0.2804, 0.2254, 0.3939], ["O", 0.792, 0.4584, 0.5769], ["La", 0.8517, 0.1062, 0.4445], ["La", 0.3356, 0.3151, 0.1982], ["La", 0.1326, 0.6157, 0.7042], ["O", 0.5269, 0.6286, 0.9889], ["Zr", 0.6688, 0.9872, 0.9468], ["O", 0.0478, 0.2044, 0.4361], ["La", 0.1546, 0.7706, 0.1799], ["La", 0.7048, 0.5985, 0.6823], ["O", 0.9996, 0.4711, 0.7634], ["La", 0.6281, 0.8983, 0.3807], ["O", 0.7955, 0.7895, 0.3151], ["O", 0.2849, 0.6884, 0.5744], ["La", 0.6185, 0.9393, 0.6763], ["O", 0.4845, 0.831, 0.2666], ["O", 0.7861, 0.9858, 0.8122], ["O", 0.495, 0.05, 0.3018], ["O", 0.8522, 0.2307, 0.6086], ["Zr", 0.6706, 0.7153, 0.9578], ["La", 0.317, 0.5623, 0.9641], ["O", 0.4894, 0.2532, 0.0691], ["O", 0.9848, 0.6985, 0.611], ["O", 0.799, 0.6797, 0.8462], ["O", 0.6008, 0.8397, 0.8561], ["O", 0.9837, 0.9716, 0.3271], ["La", 0.9518, 0.1087, 0.7406], ["O", 0.494, 0.8229, 0.5461], ["La", 0.1918, 0.5581, 0.4094], ["La", 0.905, 0.8275, 0.7416], ["O", 0.3146, 0.6599, 0.2943], ["O", 0.263, 0.9198, 0.2684], ["O", 0.105, 0.9563, 0.0511], ["O", 0.2401, 0.2886, 0.9854], ["O", 0.1176, 0.7442, 0.3787], ["O", 0.161, 0.6422, 0.0308], ["O", 0.5743, 0.0961, 0.8355], ["O", 0.3105, 0.2009, 0.6346], ["O", 0.2991, 0.6988, 0.8122], ["La", 0.8772, 0.9305, 0.164], ["O", 0.4753, 0.3033, 0.8429], ["La", 0.4819, 0.6447, 0.1993], ["La", 0.9915, 0.3499, 0.2952], ["O", 0.2466, 0.9968, 0.5147], ["La", 0.6368, 0.1717, 0.1962], ["O", 0.3373, 0.828, 0.0674], ["La", 0.5893, 0.4214, 0.9954], ["O", 0.878, 0.5144, 0.3091], ["O", 0.4117, 0.4752, 0.1167], ["O", 0.7574, 0.5975, 0.0652], ["Zr", 0.2634, 0.0342, 0.6783], ["O", 0.0525, 0.1811, 0.9058], ["O", 0.7145, 0.8475, 0.0563], ["Zr", 0.4041, 0.9577, 0.167], ["O", 0.1202, 0.9774, 0.7462], ["O", 0.0825, 0.2703, 0.6873], ["O", 0.2398, 0.4577, 0.8083], ["O", 0.0518, 0.7354, 0.8434], ["O", 0.5029, 0.5991, 0.6899], ["O", 0.5214, 0.0279, 0.0457], ["O", 0.9468, 0.7229, 0.1446], ["La", 0.6737, 0.2671, 0.7307], ["O", 0.7388, 0.7919, 0.6228], ["O", 0.0577, 0.1877, 0.1589], ["La", 0.1544, 0.0762, 0.3201], ["O", 0.1718, 0.422, 0.2742], ["O", 0.6384, 0.0593, 0.5197], ["Zr", 0.118, 0.344, 0.863], ["O", 0.7979, 0.2693, 0.336], ["O", 0.2917, 0.0698, 0.8964], ["Zr", 0.9387, 0.3829, 0.6271], ["O", 0.646, 0.5859, 0.2957]]}, "structure_after_r2scan": {"lattice_angstrom": [[11.333, -0.102, 0.119], [-0.102, 11.991, 0.149], [0.119, 0.149, 11.892]], "sites_fractional": [["La", 0.8906, 0.2567, 0.0194], ["O", 0.2685, 0.4198, 0.5382], ["O", 0.5185, 0.299, 0.3212], ["Zr", 0.7985, 0.6414, 0.2216], ["La", 0.4637, 0.1709, 0.4695], ["La", 0.9666, 0.6099, 0.9731], ["Zr", 0.4299, 0.1746, 0.9415], ["La", 0.6675, 0.4206, 0.3979], ["O", 0.0396, 0.4129, 0.4837], ["O", 0.8787, 0.9874, 0.6043], ["O", 0.7436, 0.3408, 0.1127], ["La", 0.9409, 0.8078, 0.459], ["O", 0.3534, 0.899, 0.7253], ["O", 0.7871, 0.1807, 0.8712], ["O", 0.7856, 0.0872, 0.0747], ["Zr", 0.158, 0.1078, 0.0337], ["La", 0.2446, 0.8533, 0.9061], ["O", 0.5486, 0.3211, 0.5687], ["La", 0.4118, 0.4231, 0.6725], ["Zr", 0.1748, 0.2772, 0.5296], ["O", 0.7482, 0.0288, 0.2963], ["O", 0.0268, 0.4103, 0.9513], ["O", 0.2929, 0.1096, 0.1514], ["O", 0.6936, 0.4362, 0.8279], ["Zr", 0.4394, 0.7319, 0.6863], ["La", 0.3202, 0.8152, 0.435], ["O", 0.2753, 0.2229, 0.3963], ["O", 0.7797, 0.4665, 0.5589], ["La", 0.8405, 0.1119, 0.4544], ["La", 0.3411, 0.3149, 0.2048], ["La", 0.1479, 0.6217, 0.7017], ["O", 0.5241, 0.6339, 0.9803], ["Zr", 0.6853, 0.0329, 0.9482], ["O", 0.0392, 0.1964, 0.4452], ["La", 0.1508, 0.7698, 0.1833], ["La", 0.7311, 0.5968, 0.6959], ["O", 0.9578, 0.5179, 0.7169], ["La", 0.624, 0.8993, 0.3824], ["O", 0.7887, 0.7885, 0.3068], ["O", 0.3077, 0.6721, 0.5768], ["La", 0.6642, 0.9279, 0.6675], ["O", 0.4845, 0.8367, 0.2701], ["O", 0.7851, 0.9594, 0.8274], ["O", 0.4902, 0.0523, 0.3057], ["O", 0.8388, 0.2428, 0.6316], ["Zr", 0.6669, 0.7334, 0.9417], ["La", 0.3183, 0.55, 0.9633], ["O", 0.5, 0.2649, 0.0671], ["O", 0.0493, 0.7574, 0.6106], ["O", 0.8164, 0.695, 0.8548], ["O", 0.5878, 0.7748, 0.7887], ["O", 0.981, 0.9642, 0.3372], ["La", 0.9392, 0.1165, 0.747], ["O", 0.5034, 0.8294, 0.5487], ["La", 0.1899, 0.5483, 0.4004], ["La", 0.9387, 0.8348, 0.7496], ["O", 0.3134, 0.6647, 0.2953], ["O", 0.2585, 0.9159, 0.2752], ["O", 0.0968, 0.9508, 0.0615], ["O", 0.2572, 0.2719, 0.9751], ["O", 0.0938, 0.7184, 0.3698], ["O", 0.1701, 0.6405, 0.04], ["O", 0.5631, 0.1001, 0.8377], ["O", 0.2905, 0.1842, 0.6315], ["O", 0.3209, 0.6881, 0.8145], ["La", 0.8758, 0.9336, 0.171], ["O", 0.467, 0.3088, 0.8354], ["La", 0.4771, 0.6624, 0.1844], ["La", 0.9802, 0.3466, 0.2926], ["O", 0.2385, 0.9839, 0.5084], ["La", 0.6387, 0.1771, 0.2052], ["O", 0.3496, 0.8342, 0.0749], ["La", 0.6072, 0.4367, 0.0097], ["O", 0.876, 0.5137, 0.2907], ["O", 0.415, 0.4794, 0.1215], ["O", 0.7446, 0.6128, 0.0605], ["Zr", 0.2514, 0.0179, 0.6684], ["O", 0.0502, 0.1758, 0.9084], ["O", 0.6916, 0.869, 0.0296], ["Zr", 0.4061, 0.9651, 0.1733], ["O", 0.1043, 0.9815, 0.7524], ["O", 0.0723, 0.29, 0.6938], ["O", 0.2423, 0.4565, 0.8013], ["O", 0.073, 0.7316, 0.8502], ["O", 0.5238, 0.5852, 0.6673], ["O", 0.5259, 0.0466, 0.0551], ["O", 0.9425, 0.7283, 0.1331], ["La", 0.6562, 0.2686, 0.7409], ["O", 0.7815, 0.7741, 0.6058], ["O", 0.0459, 0.1842, 0.1551], ["La", 0.154, 0.0723, 0.3256], ["O", 0.1696, 0.4164, 0.2671], ["O", 0.6343, 0.0579, 0.5223], ["Zr", 0.1387, 0.3277, 0.8589], ["O", 0.7868, 0.2741, 0.3525], ["O", 0.292, 0.0574, 0.9163], ["Zr", 0.9279, 0.3955, 0.6141], ["O", 0.6348, 0.5879, 0.2857]]}, "run_times": ["r²SCAN and HSE06 on the channel's crystal in our DFT code (8 atoms): 8 s on 16 vCPUs (Intel Xeon).", "melt, quench and vibrations of the glass with PET-MAD, 6 runs (98 atoms): 1,840 to 1,894 s each on 4 vCPUs (AMD EPYC).", "r²SCAN relaxation of the glass in our DFT code, 6 runs (98 atoms): 285 to 915 s each on 16 vCPUs (AMD EPYC, Intel Xeon).", "levels of the glass in our DFT code, once with HSE06 and twice with dielectric-dependent PBE0, 6 runs (98 atoms): 290 to 583 s each on 16 vCPUs (AMD EPYC).", "melt and quench of the insulator on the channel with PET-MAD, 10 runs (270 atoms): 706 to 1,372 s each on 16 vCPUs (AMD EPYC, Intel Xeon).", "r²SCAN relaxation of the stack in our DFT code, 10 runs (366 atoms): 257 to 674 s each on 16 vCPUs (Intel Xeon)."]}